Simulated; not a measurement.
{"formula": "YScPtGa", "space_group": "Amm2", "property": "Bader charges", "method": {"name": "r²SCAN, with Bader's analysis of the density", "program": "our DFT code", "known_error": "In our tests on over 100 crystals, our DFT code's and VASP's mean charges of an element differed by 0.01 e in the median, and by about 0.3 e at most, in perchlorates, where our DFT code's match a calculation with all the electrons."}, "notes": ["A Bader charge is not an oxidation state: in a salt it's usually smaller, and in an alloy it also counts how the atoms share the space.", "Our own script averages the atoms' charges, and gives any maximum of the density on a bond between two like atoms of a non-metal or metalloid to those atoms.", "Electrons between the atoms, as in an electride, count as an atom's unless the density has a maximum there.", "The values leave out spin–orbit coupling."], "values": {"mean_charges_e": {"Y": 1.62, "Sc": 1.6, "Pt": -2.05, "Ga": -1.16}, "mean_basin_volumes_Å3": {"Y": 15.9, "Sc": 12.1, "Pt": 30.7, "Ga": 24.9}}, "structure": {"cell": {"a": 4.337, "b": 3.616, "c": 10.671}, "sites": [["Y", "2a", 0, 0, 0], ["Sc", "2b", 0.5, 0, 0.2862], ["Pt", "2a", 0, 0, 0.7277], ["Ga", "2b", 0.5, 0, 0.5759]], "relaxed_in": "r²SCAN", "starting_structure": "a calculated one from the Alexandria database"}, "ground_state": {"method": "r²SCAN", "program": "our DFT code", "energy_above_hull_meV_per_atom": 72, "magnetic_order": "none"}, "run_times": {"this_property": ["Our DFT code, r²SCAN single point with Bader charges (4 atoms, 2,700 k-points): 48 s on 4 vCPUs (AMD EPYC)."]}}